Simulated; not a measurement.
{"formula": "NaTlN", "space_group": "C2/m", "property": "relaxed structure and formation energy", "method": {"name": "r²SCAN", "program": "our DFT code", "known_error": "On compounds other than oxides and halides in our tests, it missed measured formation enthalpies by 0.06 eV per atom and volumes by 1.6% on average. Its competing phases and elements may have used any of our builds. Put on one zero, their energies agreed within 0.13 meV per atom in nine of ten, but about one magnetic run in fifty ended in another state."}, "notes": ["The values with spin–orbit coupling rest on a further run, with no atom moved. All the others leave it out. In our tests on six compounds, our DFT code and VASP differed by 0.01 eV per atom on average in the coupling's effect on the formation energy.", "The hull is built from a list of measured and predicted phases of these elements, in the same method. Most of those were relaxed by a learned potential and then loosely by DFT, which in a few left the potential's cell as it was.", "Without spin–orbit coupling, which lowers free atoms of Tl, Pb, Bi and Po, the cohesive energy is too high.", "The states at the Fermi level are averaged over about 0.1 eV.", "The formation energy is relative to bcc Na, hcp Tl and N₂ molecules.", "Our list of phases has no other structure of this formula, so none was compared.", "r²SCAN makes azides too stable beside N₂. In our tests without dispersion, 11 metal azides all came out below their measured formation enthalpies (Gray and Waddington, 1956, Proc. R. Soc. Lond. A 235, 106), by 0.5 to 1.1 eV for each N₃ group. So an azide can seem stable though the real one would release energy by giving off N₂."], "structure": {"cell": {"a": 6.143, "b": 3.46, "c": 11.849, "beta": 90.08}, "sites": [["Na", "4i", 0.1697, 0, 0.3243], ["Tl", "4i", 0.1585, 0, 0.8908], ["N", "4i", 0.4999, 0, 0.5492]], "relaxed_in": "r²SCAN", "before_relaxation": {"source": "a calculated one from the Alexandria database", "space_group": "P-1", "cell": {"a": 3.497, "b": 3.54, "c": 12.109, "alpha": 89.81, "beta": 89.81, "gamma": 61.85}, "sites": [["Na", "2i", 0.165, 0.157, 0.3275], ["Tl", "2i", 0.1702, 0.1908, 0.8894], ["N", "2i", 0.4996, 0.5009, 0.5487]]}}, "values": {"formation_energy_eV_per_atom": -0.093, "energy_above_hull_meV_per_atom": 45, "cohesive_energy_eV_per_atom": 2.74, "band_gap_eV": 0.0, "states_at_fermi_level_per_eV_per_atom": 0.32, "unenhanced_sommerfeld_coefficient_mJ_per_K2_per_mol_of_atoms": 0.76, "density_g_per_cm3": 6.37, "volume_Å3_per_atom": 20.99, "magnetic_order": "none", "formation_energy_with_spin_orbit_eV_per_atom": -0.116, "band_gap_with_spin_orbit_eV": 0.0, "states_at_fermi_level_with_spin_orbit_per_eV_per_atom": 0.35, "dimensions_of_bonding": 3, "is_polar": false, "nearest_neighbours_Å": {"N–N": 1.16, "Na–N": 2.52, "Tl–Tl": 3.24}, "neighbours": {"Na": "3 N at 2.52 Å and 3 Tl (1 at 3.25 and 2 at 3.26 Å)", "Tl": "9 Tl at 3.24 to 3.53 Å and 3 Na (1 at 3.25 and 2 at 3.26 Å) [anticuboctahedron]", "N": "1 N at 1.16 Å and 3 Na at 2.52 Å"}, "shortest_distances_of_other_pairs_Å": {"Na–Na": 3.46}, "lowest_mixture_of_other_formulas": [{"formula": "NaN3", "space_group": "C2/m", "share_of_atoms": 0.444, "formation_energy_eV_per_atom": -0.13, "structure_is_from": "the Materials Project"}, {"formula": "Na3Tl4", "space_group": "R-3m", "share_of_atoms": 0.389, "formation_energy_eV_per_atom": -0.151, "structure_is_from": "the Materials Project"}, {"formula": "NaTl2", "space_group": "I4/mmm", "share_of_atoms": 0.167, "formation_energy_eV_per_atom": -0.132, "structure_is_from": "OQMD"}], "energy_above_that_mixture_meV_per_atom": 45}, "notes_on_the_results": {"notes": ["DFT reaches this structure both by itself and after a learned potential has taken the relaxation's first steps. No distortion of lower symmetry was looked for, except any that an order of spins or orbitals brings, so the crystal may be unstable against one.", "The crystal's relaxation began in space group P-1 with 6 atoms in the primitive cell, and ended within 0.03 Å of the higher symmetry of space group C2/m.", "Through its 3 N, Na shares corners with 6 Na (Na–N–Na 87 to 89°). That count leaves out Tl.", "No lower state came from starting with parallel or opposed spins."]}, "run_times": {"relaxation_and_ground_state": ["The learned potential PET-MAD, first guess at the structure, which DFT may not use (6 atoms): 10 s on 4 vCPUs (AMD EPYC).", "Our DFT code, r²SCAN single point, 4 runs (6 atoms): from 8 s to 9 s (both of those: 84 k-points, spin-polarised) on 4 vCPUs, summing to 33 s.", "Our DFT code, r²SCAN single point, 5 runs (spin-polarised, light settings): from 8 s (6 atoms, 280 k-points) to 15 s (12 atoms, 140 k-points) on 16 vCPUs (Intel Xeon), summing to 61 s.", "Our DFT code, r²SCAN relaxation, 4 runs (6 atoms): from 10 s (128 k-points, 5 steps) to 85 s (784 k-points, 12 steps) on 16 vCPUs (Intel Xeon), summing to 2.6 min.", "Our DFT code, r²SCAN single point with band energies (6 atoms, 396 k-points, bands at 961 k-points): 21 s on 16 vCPUs (Intel Xeon).", "Our DFT code, r²SCAN single point with density of states (6 atoms, 160 k-points, 1,280-point k-mesh for the density of states): 11 s on 16 vCPUs (Intel Xeon).", "Our DFT code, r²SCAN+SOC single point with density of states (6 atoms, 160 k-points, 1,280-point k-mesh for the density of states): 43 s on 16 vCPUs (Intel Xeon).", "Together these used 81 vCPU-minutes."]}}